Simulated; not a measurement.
{"formula": "CrPt2Cu", "space_group": "I4/mmm", "property": "relaxed structure and formation energy", "method": {"name": "r²SCAN", "program": "our DFT code", "known_error": "On magnetic metals in our tests, it missed measured formation enthalpies by 0.08 eV per atom and volumes by 2% on average. Its competing phases and elements may have used any of our builds. Put on one zero, their energies agreed within 0.13 meV per atom in nine of ten, but about one magnetic run in fifty ended in another state."}, "notes": ["A learned potential took the relaxation's first steps, and DFT finished it. No distortion of lower symmetry was looked for, except any that an order of spins or orbitals brings, so the crystal may be unstable against one.", "The values with spin–orbit coupling rest on a further run, with no atom moved and the spins started along c. All the others leave it out. In our tests on six compounds, our DFT code and VASP differed by 0.01 eV per atom on average in the coupling's effect on the formation energy.", "The hull is built from a list of measured and predicted phases of these elements, in the same method. Most of those were relaxed by a learned potential and then loosely by DFT, which in a few left the potential's cell as it was.", "In our tests the cohesive energies of 22 transition metals missed by 0.4 eV per atom on average, and a compound carries its elements' errors in proportion.", "The states at the Fermi level are averaged over about 0.1 eV.", "The formation energy is relative to antiferromagnetic bcc Cr, fcc Pt and fcc Cu.", "Our list of phases has no other structure of this formula, so none was compared.", "r²SCAN puts the magnetic metals Cr, Fe and Co too low in energy beside many of their compounds, so one that has been made can seem unstable, most of all where that element is among its competing phases. In our tests, the formation energies of CoSb, Co₂P, Zr₂Co, HfCo₂, FeGe, FeSi and Cr₃Si lay about 0.1 to 0.2 eV per atom above measured ones, but those of Pt's alloys with Cr or Fe (CrPt₃, FePt, FePt₃ and Fe₃Pt) lay about as far below.", "r²SCAN can give a metal moments that are too large, or that the real one lacks, and can choose the wrong order."], "values": {"formation_energy_eV_per_atom": -0.341, "energy_above_hull_meV_per_atom": 0, "cohesive_energy_eV_per_atom": 5.03, "band_gap_eV": 0.0, "states_at_fermi_level_per_eV_per_atom": 0.38, "unenhanced_sommerfeld_coefficient_mJ_per_K2_per_mol_of_atoms": 0.9, "density_g_per_cm3": 15.07, "volume_Å3_per_atom": 13.93, "magnetic_order": "antiferromagnetic", "kind_of_order_is_decided_in_this_method": true, "net_moment_μB_per_formula_unit": 0.0, "formation_energy_with_spin_orbit_eV_per_atom": -0.326, "band_gap_with_spin_orbit_eV": 0.0, "states_at_fermi_level_with_spin_orbit_per_eV_per_atom": 0.41, "dimensions_of_bonding": 3, "is_polar": false, "nearest_neighbours_Å": {"Cr–Pt": 2.68, "Pt–Cu": 2.68}, "neighbours": {"Cr": "8 Pt at 2.68 Å and 4 Cu at 2.75 Å [cuboctahedron]", "Pt": "4 Cr at 2.68 Å, 4 Cu at 2.68 Å and 4 Pt at 2.75 Å [cuboctahedron]", "Cu": "8 Pt at 2.68 Å and 4 Cr at 2.75 Å [cuboctahedron]"}, "shortest_distances_of_other_pairs_Å": {"Cr–Cr": 3.89, "Cu–Cu": 3.89}, "lowest_mixture_of_other_formulas": [{"formula": "CrPt2", "space_group": "I4/mmm", "share_of_atoms": 0.5, "formation_energy_eV_per_atom": -0.413, "structure_is_from": "our own calculations"}, {"formula": "PtCu3", "space_group": "Pm-3m", "share_of_atoms": 0.333, "formation_energy_eV_per_atom": -0.158, "structure_is_from": "the Materials Project"}, {"formula": "CrPt", "space_group": "P4/mmm", "share_of_atoms": 0.167, "formation_energy_eV_per_atom": -0.477, "structure_is_from": "the Materials Project"}], "energy_above_that_mixture_meV_per_atom": -3}, "structure": {"cell": {"a": 3.891, "c": 7.358}, "sites": [["Cr", "2a", 0, 0, 0], ["Pt", "4d", 0, 0.5, 0.25], ["Cu", "2b", 0, 0, 0.5]], "relaxed_in": "r²SCAN", "before_relaxation": {"source": "a calculated one from the Alexandria database", "space_group": "I4/mmm", "cell": {"a": 3.912, "c": 7.384}, "sites": [["Cr", "2a", 0, 0, 0], ["Pt", "4d", 0, 0.5, 0.25], ["Cu", "2b", 0, 0, 0.5]]}}, "repeats": [{"of": "relaxation and ground state", "report": ["VASP relaxed CrPt₂Cu again in r²SCAN, from our DFT code's structure but with its own starting spins, with VASP's own PAW files and energies of the elements. Our DFT code's values are in brackets.", "It has space group I4/mmm, with a = 3.892 Å (3.891 Å), c = 7.354 Å (7.358 Å).", "Formation energy: −0.345 eV per atom (−0.341).", "Volume: 13.92 Å³ per atom (13.93).", "Gap: 0.00 eV (0.00).", "Net moment: 0.00 μB per formula unit (0.00).", "Largest site moment: 2.97 μB (2.97).", "Magnetism: antiferromagnetic, with no net moment. Spins are opposed in half of the Cr–Cr pairs at 3.89 Å and in 3/4 at 4.59 Å. The moments within atomic spheres, whose radii are about 0.4 of each atom's shortest bond and so grow with it, are Cr ±2.97 μB.", "This is the lowest state found from seven collinear starts. On the structure relaxed from parallel spins, rougher runs with fewer k-points give the states these energies in meV per Cr, by the share of Cr–Cr pairs that are opposed: half at 3.91 Å, half at 4.57 Å and all at 7.29 Å, −88; this order (half at 3.91 Å, 3/4 at 4.57 Å and none at 7.29 Å), −85; all at 3.91 Å, half at 4.57 Å and all at 7.29 Å, −39; none at 3.91 Å, all at 4.57 Å and none at 7.29 Å, −39; parallel, 0. With each relaxed and with the full k-points, this state lies 88 meV per Cr below parallel spins. The order that is lowest in the list ends 1.2 meV per Cr above this one. The list leaves out further states, from −30 up."], "run_times": {"this_calculation": ["The learned potential PET-OMat, finite-difference Hessian to precondition DFT's relaxation, 6 runs: from 7 s (4 atoms) to 9 s (16 atoms) on 4 vCPUs (AMD EPYC), summing to 49 s."]}}], "run_times": {"relaxation_and_ground_state": ["The learned potential PET-OMat, first guess at the structure, which DFT may not use (4 atoms): 11 s on 4 vCPUs (AMD EPYC).", "Our DFT code, r²SCAN single point, 10 runs: from 7 s (4 atoms, 144 k-points, spin-polarised) to 30 s (16 atoms, 200 k-points, spin-polarised, light settings) on 4 vCPUs (AMD EPYC), summing to 2.5 min.", "Our DFT code, r²SCAN single point, 5 runs (spin-polarised): from 9 s (8 atoms, 500 k-points, light settings) to 2.2 min (16 atoms, 1,152 k-points) on 16 vCPUs (AMD EPYC), summing to 3.5 min.", "Our DFT code, r²SCAN relaxation (4 atoms, 800 k-points, spin-polarised, 4 steps): 15 s on 4 vCPUs (AMD EPYC).", "Our DFT code, r²SCAN relaxation, 5 runs (spin-polarised): from 12 s (8 atoms, 384 k-points, 6 steps) to 79 s (8 atoms, 2,304 k-points, 4 steps) on 16 vCPUs (AMD EPYC), summing to 2.6 min.", "Our DFT code, r²SCAN single point with band energies (16 atoms, 1,152 k-points, bands at 169 k-points, spin-polarised): 79 s on 16 vCPUs (AMD EPYC).", "Our DFT code, r²SCAN single point with density of states (16 atoms, 128 k-points, 1,024-point k-mesh for the density of states, spin-polarised): 43 s on 16 vCPUs (AMD EPYC).", "Our DFT code, r²SCAN+SOC single point with density of states (16 atoms, 128 k-points, 1,024-point k-mesh for the density of states): 2.0 min on 16 vCPUs (AMD EPYC).", "Together these used 2.9 vCPU-hours."]}}